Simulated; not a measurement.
{"fragment": "Ni(CH3N(CH3)CH2C(CH3)O)", "formula": "NiC5H11NO", "face": "NiAl(100)", "about": "Part of a network of reactions for the thermal atomic layer deposition of NiAl on itself. The slab was cut from the crystal at rev-vdW-DF2's lattice (a = 2.881 Å), and is 8.6 Å thick, with its lowest 57% of atoms held and Al outermost. In rev-vdW-DF2 its surface energy is 26% above that of the lowest face that was tried, (110), at chemical potentials midway between those of the film's equilibria with its two neighbouring solids. In rev-vdW-DF2's tests of this slab with Cl, CO and an adatom, a finer k-mesh than the energies' moved an energy of adsorption by up to 0.02 eV (1.4%), a wider cell (where the site was the same) by 0.007 eV (0.4%), and more held layers by 0.03 eV (1.9%), where the percentages are of those energies' mean size.", "method": "Plane-wave PAW DFT. rev-vdW-DF2 made the structures and vibrations, from starts that learned potentials proposed, and r²SCAN+rVV10, optB88-vdW and RPBE are single points on those structures. optB88-vdW is close kin to rev-vdW-DF2, so their agreement shows little, and RPBE has no dispersion, so it binds large fragments too weakly. A star marks what is adsorbed. Each fragment is alone in its cell on a clean face, where a film that grows is crowded and rough. Energies are electronic, with no zero-point energy unless they say so. The slab is Al48Ni36, with its lowest 48 atoms held, in a cell of 1.00 nm² by 27.5 Å, with a dipole correction. Its k-mesh is 2×2 shifted for structures and 3×3 shifted for energies, which are extrapolated from a Gaussian smearing of 0.2 eV. Each energy had a search for lower electronic states. rev-vdW-DF2's also tested for a magnet, and the other methods have spin only where it found one. Free molecules and solids were relaxed in rev-vdW-DF2 too, in cells and meshes of their own, and each method has one cutoff for them and the slab. Atoms count as bonded within 1.22 times the sum of their covalent radii plus 0.1 Å, and hollows of different stacking aren't told apart. Wavenumbers are with the slab held still, so by the reduced mass the stretch of a bond to one of its atoms is too low, by up to about half where that atom is much the lighter.", "search": "The learned potential PET-MAD relaxed 112 starts, which were made by docking it at random sites. It then tried 96 changes to the lowest. Another learned potential relaxed 144 more starts. DFT relaxed 4 of the proposed structures.", "known_errors": ["Against 9 binding energies of H, O and small molecules on Ru, Rh and Ir, derived from measurements, the mean absolute error was 0.33 eV (29% of the mean size) in rev-vdW-DF2, 0.49 (43%) in r²SCAN+rVV10, 0.33 (29%) in optB88-vdW and 0.29 (25%) in RPBE. In rev-vdW-DF2, all of them were too strong. RPBE's error is mostly that of NH₃ and two alkanes, which it binds too weakly or not at all. In rev-vdW-DF2, 7 differences between them of over 0.2 eV (0.61 on average) were 25% off, and 100% had the right sign. So rev-vdW-DF2 missed our pass mark (0.2 eV and 25%, with differences under 50% off and 85% right in sign). Trends between faces are barely tested. No measured case had a halogen, a precursor or a large ligand, or was on Mo or a compound.", "In all 26 whole reactions that were checked against tabulated enthalpies (of metal halides, carbonyls and RuO₄), all four methods put the way from the gaseous precursor to the film too far uphill, by a mean 1.6 to 1.9 eV a molecule (47% to 57% of the mean size). Their spread doesn't show this error, and how it's shared among the steps is unknown.", "A random 75 early fragments were searched again, about three times as hard and from another seed. In rev-vdW-DF2 that found a state over 0.1 eV lower (3% of a mean formation energy) in 6 of them, by at most 0.8 eV. The larger ones among them had had about 50 to 65 starts on PET-MAD, where later ones have 112."], "formation_energy_eV": {"reaction": "Ni(solid) + 5 CH4(g) + H2O(g) + NH3(g) → Ni(CH3N(CH3)CH2C(CH3)O)* + 7 H2(g)", "rev-vdW-DF2": 2.22, "r²SCAN+rVV10": 2.82, "optB88-vdW": 1.96, "RPBE": 4.49, "range": "2.53 eV, 88% of their mean size (0.86 eV without RPBE)", "signs": "agree"}, "in_rev-vdW-DF2": {"bonded": "Ni to 4 Al and 1 Ni; C to 1 Al; O to 1 Al", "bonds_to_the_slab_Å": {"Ni1–Al(s)": [2.33, 2.37, 2.41, 2.41], "Ni1–Ni(s)": [2.6], "C6–Al(s)": [2.15], "O7–Al(s)": [1.77]}, "own_bonds_Å": {"C2–C6": 1.53, "C6–O7": 1.44, "C6–C8": 1.54, "Ni1–N11": 1.99, "C8–N11": 1.5, "N11–C12": 1.48, "N11–C16": 1.48}, "bader_charge_e": -2.71, "bader_charges_e": {"Ni1": -1.34, "C2": 0.01, "C6": -0.03, "O7": -1.31, "C8": 0.29, "N11": -0.94, "C12": 0.3, "C16": 0.3}, "work_function_eV": {"clean": 4.22, "with_it": 3.52}, "d_band_centre_of_the_bonded_atoms_when_clean_eV": -1.98, "largest_move_of_a_slab_atom_Å": 0.2, "poses_and_their_eV_above_it_on_the_structures_mesh": [["Ni to 4 Al and 1 Ni; C to 1 Al; O to 1 Al", 0.0], ["Ni to 4 Al and 1 Ni; C to 1 Al; O to 2 Al", 0.02], ["Ni to 4 Al and 1 Ni; C to 1 Al; O to 1 Al", 0.06], ["Ni to 4 Al and 1 Ni; C to 1 Al; O to 1 Al; N to 1 Al", 0.16]], "structure_Å": "Ni1 0.00 0.00 1.23; C2 3.48 1.25 2.87; H3 4.31 1.70 2.29; H4 2.74 2.03 3.05; H5 3.91 0.93 3.84; C6 2.92 0.03 2.12; O7 4.03 -0.83 1.83; C8 1.99 -0.81 3.02; H9 1.99 -1.83 2.60; H10 2.40 -0.87 4.05; N11 0.55 -0.39 3.10; C12 -0.23 -1.50 3.71; H13 0.11 -1.68 4.75; H14 -1.29 -1.23 3.72; H15 -0.10 -2.41 3.12; C16 0.36 0.82 3.93; H17 -0.71 1.02 4.03; H18 0.80 0.67 4.94; H19 0.83 1.69 3.46; Ni(s) 0.09 0.10 -1.38; Al(s) -0.37 2.08 0.08; Al(s) 2.11 0.51 0.19; Al(s) -1.97 -0.29 0.01; Al(s) 0.48 -1.94 -0.03; Al(s) 4.47 -1.11 0.14"}, "run_times": ["a search for a fragment's poses with the learned potential PET-MAD (103 atoms): 882 s on 16 vCPUs (AMD EPYC).", "relaxations with a learned potential, and not DFT (103 atoms): 32 s on one shared H100.", "rev-vdW-DF2 relaxation of a slab, 5 runs (84 to 103 atoms): 53 to 326 s each on 16 vCPUs (AMD EPYC, Intel Xeon).", "rev-vdW-DF2 single point on a slab, with a search for lower electronic states, 4 runs (84 to 103 atoms): 37 to 686 s each on 16 vCPUs (AMD EPYC, Intel Xeon).", "r²SCAN+rVV10 single point on a slab, with a search for lower electronic states, 2 runs (84 to 103 atoms): 130 to 400 s each on 16 vCPUs (AMD EPYC, Intel Xeon).", "optB88-vdW single point on a slab, with a search for lower electronic states, 2 runs (84 to 103 atoms): 72 to 73 s each on 16 vCPUs (Intel Xeon).", "RPBE single point on a slab, with a search for lower electronic states, 2 runs (84 to 103 atoms): 44 to 128 s each on 16 vCPUs (Intel Xeon).", "rev-vdW-DF2 force constants of an adsorbate by finite differences in the DFT code, 4 runs (103 atoms): 425 to 600 s each on 16 vCPUs (AMD EPYC, Intel Xeon)."]}